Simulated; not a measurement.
{"material": "amorphous SiO₂/largely crystalline HfO₂ with an oxide layer of 50% B and 50% Sc", "family": "dipole layers between amorphous silica and largely crystalline hafnia", "design": {"dopant": "B", "codopant": "Sc", "share": 50}, "added_cations_1e14_per_cm2": {"B": 3.63, "Sc": 3.63}, "method": "Learned potentials made this structure. NEP89 quenched the two films, and PET-MAD relaxed them, and then, with every mass set to 25 u, melted the middle of the stack at 5000 K, held it at 3200 K for 4.5 ps, cooled it to 1400 K in 9 ps and then to 100 K, and relaxed it. r²SCAN at 500 eV (PAW, Γ point, dipole correction) then relaxed it for up to 12 steps, towards 0.12 eV/Å. Atoms tagged 0 stayed where the potentials put them, and those tagged 2 moved as one body. The undoped stacks' and crystalline oxides' values were calculated beforehand in the DFT code, with the same PAW files. A threshold shift is the vacuum step of a blank, which is the same stack with a layer of HfO₂, less this stack's.", "check_against_measurements": "This method missed its check: for six elements, differences between mean shifts were 0.32 V off, where 0.25 was allowed and predicting no change gives 0.44. That supports a large change's direction, and not its size. The other quantities are unchecked. No measured shift was compared for B. Measured with Sc alone, in other stacks: −0.05 V for a whole film of its oxide, with fixed charge taken out (Adachi et al., ECS Transactions 11(4), 157, 2007).", "limits": "There is no silicon channel, gate metal or fixed charge, and the layer was put at the interface by hand. The potentials have no explicit long-range electrostatics. PET-MAD's energies favour large dipoles more than r²SCAN's do, so it probably exaggerates differences between layers. The slab's free faces can set its gap. The melt's height is fixed by an assumed volume for each oxide, which the added thickness mostly repeats.", "note": "This is one small glass. Its step scatters from glass to glass by 0.6 to 1.2 V, depending on the layer, so only the mean of many is a prediction. A state's shares are as the DFT code divides it among the atoms, and another division would give other shares.", "zero_of_the_shifts": "The blank only adds HfO₂ to HfO₂, which should shift nothing, yet its vacuum step lies 0.26 ± 0.05 V from that of the stack with no layer, for an unknown cause. So the zero of these shifts is unsure by about that much, and those from the blank were mostly more negative than the measured ones. This layer's mean shift is negative from the blank and positive from the stack with no layer, so the calculation doesn't show which way it moves a threshold.", "threshold_shift_of_all_cells_V": {"mean": -0.208, "standard_error": 0.075, "cells": 126, "mean_from_the_stack_with_no_layer": 0.061}, "r2SCAN": {"vacuum_step_hafnia_less_silica_eV": 0.05, "slab_gap_eV": 3.098, "highest_filled_state_shares": {"O": 0.96, "Si": 0.0, "Hf": 0.04, "Sc": 0.0, "B": 0.0}, "lowest_empty_state_shares": {"O": 0.27, "Si": 0.01, "Hf": 0.16, "Sc": 0.55, "B": 0.01}, "threshold_shift_V": -1.105, "largest_force_left_eV_per_angstrom": 0.087, "dopants": {"B": {"effective_coordination_number": 2.94, "oxygen_bond_angstrom": 1.372, "share_of_its_oxygens_on_Si": 0.33, "share_of_its_oxygens_on_Hf": 0.58}, "Sc": {"effective_coordination_number": 4.96, "oxygen_bond_angstrom": 2.086, "share_of_its_oxygens_on_Si": 0.59, "share_of_its_oxygens_on_Hf": 0.41}}, "Si_O_Si_bridges": 41, "oxygens_on_one_Si": 14, "O_O_bonds": 0}, "structure_from_the_learned_potentials": {"cell_angstrom": [10.5, 10.5, 29.0], "elements": "O Si O O O Si Si Si Si O O Si O O Si O O Si O O O Si O O O O O Si Si Si O O O O O Si O Si O Si O O O Si Si O O O Si Si O O Si O Si O O O O O O Si O O Si O O O O O O Si Hf O O Hf O Hf O Hf O O Hf O Hf O O O O O Hf Hf Hf O O Hf O O O Hf O Hf O Hf O O O O Hf Hf Hf Hf O Hf O O O Hf O O O O O Hf O Hf O O O O Hf O O O O Hf O O O O O Hf O O Sc Sc B Sc B O O B O O O O O B O O Sc O O O", "tags": "00010110100001111010110111100011010001011100000110011110100001100101011122221121112222111111222122112222111122111222211221212211111221112122221111111111111111111111", "positions_angstrom": [[9.705, 2.914, 5.454], [5.353, 4.503, 6.865], [2.316, 9.972, 5.979], [6.143, 3.522, 10.745], [0.91, 6.389, 7.795], [8.832, 7.415, 12.242], [6.693, 9.867, 11.095], [0.956, 6.766, 6.196], [2.422, 7.358, 11.809], [6.154, 0.969, 8.061], [7.594, 1.298, 5.893], [10.492, 2.656, 8.605], [0.578, 3.699, 7.509], [7.894, 0.446, 11.179], [4.796, 2.627, 11.074], [1.843, 7.349, 10.274], [2.309, 10.302, 10.527], [9.18, 1.547, 6.231], [5.295, 10.146, 10.292], [6.654, 5.392, 6.486], [3.126, 0.166, 13.85], [1.343, 7.799, 14.567], [1.204, 1.643, 8.983], [9.46, 10.077, 16.412], [9.289, 9.027, 12.352], [4.918, 1.495, 12.191], [7.338, 7.238, 12.794], [7.882, 5.614, 7.491], [3.874, 9.891, 6.516], [2.011, 6.292, 8.981], [8.938, 6.898, 10.687], [6.402, 6.165, 10.17], [5.508, 2.968, 6.348], [2.48, 5.784, 12.215], [10.183, 0.298, 5.882], [0.75, 9.684, 6.445], [4.953, 0.424, 5.813], [7.631, 7.182, 9.762], [9.308, 1.839, 7.83], [2.28, 4.45, 11.317], [10.197, 10.176, 10.146], [3.665, 3.689, 11.47], [0.666, 5.363, 5.373], [6.073, 1.426, 6.495], [3.725, 6.947, 6.678], [9.153, 5.271, 6.647], [5.13, 4.514, 8.486], [2.013, 4.849, 9.744], [10.173, 2.8, 11.657], [10.303, 4.247, 6.188], [4.221, 5.457, 6.221], [9.864, 3.043, 10.076], [1.123, 0.052, 9.439], [10.304, 1.179, 12.184], [6.315, 4.637, 9.596], [3.804, 10.355, 8.08], [9.021, 3.33, 12.641], [2.442, 7.147, 5.742], [4.506, 8.368, 6.441], [0.769, 9.697, 8.078], [0.193, 8.203, 5.979], [9.426, 10.429, 11.502], [6.114, 9.641, 12.59], [7.91, 7.113, 8.142], [4.909, 0.551, 9.03], [1.47, 8.036, 12.966], [7.689, 4.542, 8.713], [4.331, 1.911, 9.679], [3.37, 6.848, 8.274], [3.958, 1.59, 15.675], [7.215, 8.664, 10.18], [8.152, 10.415, 17.463], [0.87, 6.561, 23.189], [0.861, 2.559, 21.621], [0.869, 5.084, 21.805], [4.368, 1.307, 23.201], [9.653, 2.392, 15.843], [4.351, 10.377, 19.274], [2.619, 5.41, 23.621], [0.961, 4.969, 19.315], [0.634, 8.67, 17.495], [8.463, 0.912, 14.039], [6.117, 3.97, 22.095], [6.12, 0.159, 23.627], [0.866, 1.304, 23.201], [7.866, 10.338, 21.807], [3.954, 3.336, 17.58], [5.854, 3.988, 19.756], [3.006, 1.248, 19.569], [9.771, 6.43, 13.082], [2.47, 3.238, 16.32], [4.149, 2.854, 19.546], [7.868, 6.56, 23.192], [4.364, 7.808, 21.613], [0.868, 10.339, 21.799], [5.737, 2.352, 16.675], [2.616, 2.601, 23.575], [7.863, 2.56, 21.615], [2.786, 9.029, 19.982], [8.154, 7.545, 19.412], [6.12, 7.85, 23.569], [7.867, 1.309, 23.199], [4.369, 10.335, 21.812], [2.618, 3.968, 22.099], [9.792, 3.827, 19.657], [6.219, 6.642, 19.688], [7.433, 3.354, 17.461], [2.732, 7.809, 15.349], [6.117, 9.222, 22.097], [9.617, 9.225, 22.085], [4.47, 7.882, 16.198], [8.345, 3.143, 14.477], [5.679, 4.468, 16.128], [4.368, 6.555, 23.196], [2.611, 7.853, 23.566], [9.61, 2.604, 23.577], [7.863, 7.81, 21.606], [0.926, 8.169, 19.455], [2.348, 6.598, 19.226], [9.619, 5.415, 23.619], [4.367, 5.084, 21.806], [7.752, 9.004, 18.084], [9.618, 7.855, 23.556], [4.356, 7.442, 19.478], [4.364, 2.556, 21.616], [2.616, 9.221, 22.091], [5.723, 9.126, 20.015], [2.6, 4.035, 20.005], [10.188, 6.555, 19.383], [4.78, 6.449, 17.629], [6.362, 5.186, 18.173], [9.619, 0.16, 23.617], [6.118, 5.409, 23.62], [9.641, 8.965, 19.994], [5.648, 8.935, 14.994], [9.303, 2.917, 17.938], [2.613, 0.158, 23.62], [8.046, 6.088, 18.021], [7.867, 5.087, 21.804], [0.87, 7.809, 21.603], [6.115, 2.601, 23.57], [9.616, 3.972, 22.1], [1.717, 1.632, 15.159], [4.175, 8.956, 17.861], [6.593, 0.335, 14.354], [5.573, 7.728, 13.317], [4.702, 5.092, 15.38], [3.708, 10.308, 11.955], [2.983, 1.053, 14.826], [5.418, 1.402, 18.493], [3.862, 8.117, 12.055], [9.888, 5.944, 14.366], [5.006, 6.316, 14.803], [6.482, 2.382, 14.729], [8.844, 1.076, 18.372], [0.941, 3.856, 17.539], [3.424, 4.566, 15.253], [0.044, 9.202, 16.456], [0.523, 9.159, 15.12], [0.459, 6.51, 15.062], [10.25, 0.736, 14.758], [1.099, 3.525, 11.933], [9.077, 4.989, 14.869], [6.984, 0.539, 16.481]]}, "structure_after_r2SCAN": {"cell_angstrom": [10.5, 10.5, 29.0], "elements": "O Si O O O Si Si Si Si O O Si O O Si O O Si O O O Si O O O O O Si Si Si O O O O O Si O Si O Si O O O Si Si O O O Si Si O O Si O Si O O O O O O Si O O Si O O O O O O Si Hf O O Hf O Hf O Hf O O Hf O Hf O O O O O Hf Hf Hf O O Hf O O O Hf O Hf O Hf O O O O Hf Hf Hf Hf O Hf O O O Hf O O O O O Hf O Hf O O O O Hf O O O O Hf O O O O O Hf O O Sc Sc B Sc B O O B O O O O O B O O Sc O O O", "tags": "00010110100001111010110111100011010001011100000110011110100001100101011122221121112222111111222122112222111122111222211221212211111221112122221111111111111111111111", "positions_angstrom": [[9.705, 2.914, 5.454], [5.353, 4.503, 6.865], [2.316, 9.972, 5.979], [6.114, 3.578, 10.774], [0.91, 6.389, 7.795], [8.739, 7.513, 12.205], [6.669, 9.892, 11.004], [0.956, 6.766, 6.196], [2.337, 7.393, 11.779], [6.154, 0.969, 8.061], [7.594, 1.298, 5.893], [10.492, 2.656, 8.605], [0.578, 3.699, 7.509], [7.815, 0.532, 10.99], [4.813, 2.635, 11.126], [1.786, 7.356, 10.237], [2.281, 10.282, 10.471], [9.18, 1.547, 6.231], [5.233, 10.106, 10.26], [6.654, 5.392, 6.486], [2.84, 0.36, 13.612], [1.068, 8.007, 14.464], [1.204, 1.643, 8.983], [9.03, 10.302, 16.093], [9.139, 9.147, 12.284], [5.022, 1.493, 12.233], [7.25, 7.283, 12.732], [7.882, 5.614, 7.491], [3.874, 9.891, 6.516], [2.011, 6.292, 8.981], [8.909, 6.976, 10.664], [6.385, 6.192, 10.142], [5.508, 2.968, 6.348], [2.487, 5.824, 12.175], [10.183, 0.298, 5.882], [0.75, 9.684, 6.445], [4.953, 0.424, 5.813], [7.607, 7.214, 9.739], [9.308, 1.839, 7.83], [2.279, 4.464, 11.326], [10.163, 10.246, 10.125], [3.618, 3.622, 11.538], [0.666, 5.363, 5.373], [6.073, 1.426, 6.495], [3.725, 6.947, 6.678], [9.153, 5.271, 6.647], [5.13, 4.514, 8.486], [2.06, 4.846, 9.739], [10.105, 2.923, 11.633], [10.303, 4.247, 6.188], [4.221, 5.457, 6.221], [9.856, 3.108, 10.037], [1.094, 0.061, 9.422], [10.15, 1.291, 12.15], [6.313, 4.658, 9.596], [3.804, 10.355, 8.08], [8.961, 3.549, 12.547], [2.442, 7.147, 5.742], [4.506, 8.368, 6.441], [0.769, 9.697, 8.078], [0.193, 8.203, 5.979], [9.316, 10.531, 11.423], [6.119, 9.682, 12.488], [7.91, 7.113, 8.142], [4.909, 0.551, 9.03], [1.322, 8.084, 12.856], [7.689, 4.542, 8.713], [4.356, 1.896, 9.737], [3.37, 6.848, 8.274], [3.65, 1.865, 15.352], [7.186, 8.713, 10.065], [7.747, 10.685, 17.164], [0.447, 6.863, 22.916], [0.439, 2.861, 21.348], [0.447, 5.386, 21.532], [3.945, 1.609, 22.928], [9.377, 2.589, 15.633], [3.946, 10.673, 19.055], [2.197, 5.713, 23.348], [0.551, 5.277, 19.049], [0.212, 8.976, 17.248], [8.119, 1.212, 13.8], [5.695, 4.272, 21.822], [5.697, 0.461, 23.354], [0.444, 1.606, 22.927], [7.443, 10.64, 21.533], [3.489, 3.555, 17.293], [5.435, 4.263, 19.466], [2.584, 1.546, 19.295], [9.688, 6.547, 13.041], [2.045, 3.505, 16.031], [3.712, 3.151, 19.274], [7.446, 6.862, 22.918], [3.942, 8.11, 21.34], [0.445, 10.641, 21.526], [5.361, 2.637, 16.442], [2.194, 2.903, 23.302], [7.44, 2.863, 21.342], [2.371, 9.331, 19.71], [7.731, 7.861, 19.152], [5.698, 8.152, 23.296], [7.444, 1.611, 22.926], [3.946, 10.637, 21.539], [2.195, 4.271, 21.826], [9.389, 4.122, 19.391], [5.812, 6.922, 19.448], [7.1, 3.637, 17.178], [2.417, 8.167, 15.268], [5.695, 9.524, 21.824], [9.194, 9.527, 21.812], [4.178, 8.198, 16.02], [8.075, 3.384, 14.323], [5.247, 4.742, 15.963], [3.946, 6.857, 22.923], [2.189, 8.155, 23.293], [9.188, 2.907, 23.304], [7.441, 8.112, 21.333], [0.501, 8.468, 19.201], [1.936, 6.903, 18.968], [9.196, 5.718, 23.346], [3.944, 5.386, 21.533], [7.31, 9.285, 17.778], [9.196, 8.158, 23.283], [3.94, 7.725, 19.241], [3.942, 2.859, 21.343], [2.194, 9.523, 21.818], [5.338, 9.416, 19.755], [2.19, 4.348, 19.731], [9.768, 6.861, 19.118], [4.39, 6.737, 17.401], [5.988, 5.483, 17.934], [9.196, 0.463, 23.344], [5.696, 5.711, 23.346], [9.214, 9.271, 19.714], [5.357, 9.204, 14.782], [8.947, 3.167, 17.701], [2.191, 0.461, 23.347], [7.632, 6.437, 17.731], [7.445, 5.39, 21.53], [0.448, 8.112, 21.329], [5.692, 2.904, 23.297], [9.193, 4.274, 21.827], [1.393, 1.836, 14.87], [3.806, 9.267, 17.63], [6.213, 0.693, 14.053], [5.487, 7.855, 13.255], [4.293, 5.364, 15.195], [3.629, 10.314, 11.892], [2.67, 1.288, 14.557], [5.019, 1.691, 18.247], [3.754, 8.195, 12.015], [9.712, 6.111, 14.35], [4.644, 6.578, 14.626], [6.186, 2.754, 14.509], [8.46, 1.322, 18.081], [0.557, 4.146, 17.28], [3.023, 4.847, 15.008], [-0.376, 9.445, 16.185], [0.136, 9.344, 14.858], [0.247, 6.713, 15.061], [9.914, 0.955, 14.512], [1.059, 3.58, 11.927], [8.856, 5.195, 14.828], [6.594, 0.851, 16.196]]}, "run_times": ["melt and quench of 2 cells with the learned potential PET-MAD, 64 runs (164 atoms): 2,344 to 6,112 s each on 4 vCPUs (AMD EPYC, Intel Xeon).", "r²SCAN relaxation, 128 runs (164 atoms): 100 to 1,274 s each on 16 vCPUs (AMD EPYC, Intel Xeon).", "HSE06 single point, 4 runs (164 atoms): 484 to 896 s each on 16 vCPUs (AMD EPYC, Intel Xeon)."]}